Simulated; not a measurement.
{"material": "amorphous SiO₂/largely crystalline HfO₂ with an oxide layer of 75% Dy and 25% Al", "family": "dipole layers between amorphous silica and largely crystalline hafnia", "design": {"dopant": "Dy", "codopant": "Al", "share": 25}, "added_cations_1e14_per_cm2": {"Al": 1.81, "Dy": 5.44}, "method": "Learned potentials made this structure. NEP89 quenched the two films, and PET-MAD relaxed them, and then, with every mass set to 25 u, melted the middle of the stack at 5000 K, held it at 3200 K for 4.5 ps, cooled it to 1400 K in 9 ps and then to 100 K, and relaxed it. r²SCAN in our DFT code at 500 eV (PAW, Γ point, dipole correction) then relaxed it for up to 12 steps, towards 0.12 eV/Å. Atoms tagged 0 stayed where the potentials put them, and those tagged 2 moved as one body. The undoped stacks' and crystalline oxides' values were calculated beforehand in our DFT code, with the same PAW files. A threshold shift is the vacuum step of a blank, which is the same stack with a layer of HfO₂, less this stack's. The learned potential is poor for open 4f shells, so it melted Y in place of Dy, and only the DFT relaxation tells the two apart. There Dy is trivalent, with its 4f electrons held in the core, so their levels are left out of the gap.", "check_against_measurements": "This method missed its check: for six elements, differences between mean shifts were 0.32 V off, where 0.25 was allowed and predicting no change gives 0.44. That supports a large change's direction, and not its size. The other quantities are unchecked. Measured with Al alone, in other stacks: +40 mV for each 10¹⁴/cm² (Suarez-Segovia et al., IEEE Electron Device Letters), and +0.12 V for 0.56 nm of its oxide (Zheng et al., IEEE Transactions on Electron Devices, 2022). Measured with Dy alone, in other stacks: about −0.25 V from a 1 nm cap, of which an unknown share reached the interface (Van Elshocht et al., Journal of Vacuum Science and Technology B 27, 209, 2009).", "limits": "There is no silicon channel, gate metal or fixed charge, and the layer was put at the interface by hand. The potentials have no explicit long-range electrostatics. PET-MAD's energies favour large dipoles more than r²SCAN's do, so it probably exaggerates differences between layers. The slab's free faces can set its gap. The melt's height is fixed by an assumed volume for each oxide, which the added thickness mostly repeats.", "note": "This is one small glass. Its step scatters from glass to glass by 0.6 to 1.2 V, depending on the layer, so only the mean of many is a prediction. A state's shares are as our DFT code divides it among the atoms, and another division would give other shares.", "caution": "Some of these results are doubtful; see the notes after them.", "zero_of_the_shifts": "The blank only adds HfO₂ to HfO₂, which should shift nothing, yet its vacuum step lies 0.26 ± 0.05 V from that of the stack with no layer, for an unknown cause. So the zero of these shifts is unsure by about that much, and those from the blank were mostly more negative than the measured ones.", "threshold_shift_of_all_cells_V": {"mean": -0.287, "standard_error": 0.082, "cells": 128, "mean_from_the_stack_with_no_layer": -0.023}, "r2SCAN": {"vacuum_step_hafnia_less_silica_eV": -1.628, "slab_gap_eV": 3.95, "highest_filled_state_shares": {"O": 0.94, "Si": 0.0, "Hf": 0.01, "Dy": 0.03, "Al": 0.02}, "lowest_empty_state_shares": {"O": 0.42, "Si": 0.0, "Hf": 0.57, "Dy": 0.01, "Al": 0.0}, "threshold_shift_V": -0.375, "largest_force_left_eV_per_angstrom": 0.072, "dopants": {"Al": {"effective_coordination_number": 3.87, "oxygen_bond_angstrom": 1.767, "share_of_its_oxygens_on_Si": 0.38, "share_of_its_oxygens_on_Hf": 0.5}, "Dy": {"effective_coordination_number": 5.18, "oxygen_bond_angstrom": 2.256, "share_of_its_oxygens_on_Si": 0.5, "share_of_its_oxygens_on_Hf": 0.5}}, "Si_O_Si_bridges": 42, "oxygens_on_one_Si": 12, "O_O_bonds": 0}, "structure_from_the_learned_potentials": {"cell_angstrom": [10.5, 10.5, 30.0], "elements": "O O Si O Si Si Si O O O O Si O O O O O O O Si O Si O Si O Si Si O O Si O Si O O O O O Si O O Si O Si Si O O Si O O O O Si Si O O O Si O Si O O O O O O O O Si O Si Si O Hf O O Hf O Hf O O Hf O Hf O O O O O Hf Hf O O Hf O O O O Hf O O Hf O O O O O O O Hf Hf O O O O Hf O Hf O Hf Hf O O Hf Hf Hf O O Hf O O Hf O Hf O O O O Hf O Hf O O O O O Dy Al O Dy Dy O Dy O O O O O O Dy Al O O O Dy", "tags": "01110001101101101001010101101101101111000100010111111011000110001001110122111111122221211221121121211211112212212122222112221121222221112211212111111111111111111111", "positions_angstrom": [[1.367, 3.552, 9.341], [0.732, 5.387, 10.853], [6.915, 4.838, 9.836], [4.121, 6.278, 12.409], [2.68, 0.043, 7.546], [1.785, 3.06, 7.845], [7.221, 2.867, 6.23], [4.522, 8.553, 13.732], [8.89, 9.383, 11.279], [1.906, 1.447, 7.778], [6.396, 10.282, 11.707], [3.68, 7.834, 12.556], [5.672, 4.278, 8.933], [0.437, 7.454, 15.103], [6.614, 6.569, 13.169], [3.459, 10.0, 8.892], [1.28, 3.917, 15.82], [0.466, 3.497, 6.92], [2.461, 7.602, 8.872], [2.632, 2.411, 13.092], [6.526, 1.433, 5.829], [1.671, 6.799, 14.346], [8.234, 2.994, 7.582], [7.67, 10.332, 10.777], [9.153, 5.465, 6.852], [8.148, 6.552, 13.615], [5.161, 3.495, 14.15], [6.089, 9.77, 7.063], [8.344, 1.316, 10.817], [8.653, 9.388, 14.821], [8.081, 5.749, 9.17], [10.48, 9.228, 11.177], [0.91, 5.622, 13.416], [5.876, 3.805, 6.443], [1.881, 10.189, 14.693], [0.23, 7.732, 11.692], [6.104, 5.871, 10.77], [1.021, 3.794, 10.86], [10.291, 7.312, 8.165], [7.688, 7.738, 7.64], [4.943, 3.433, 7.754], [9.745, 0.037, 14.286], [8.811, 6.591, 7.973], [9.366, 3.856, 6.7], [3.839, 0.305, 6.398], [3.746, 8.481, 11.063], [5.399, 0.698, 6.795], [1.118, 1.946, 13.683], [10.166, 3.114, 11.414], [8.621, 8.05, 13.924], [2.2, 7.779, 13.177], [0.122, 6.219, 12.058], [8.579, 2.705, 11.592], [5.242, 8.067, 8.853], [7.634, 3.752, 10.787], [8.288, 5.46, 14.822], [3.756, 8.474, 9.424], [8.5, 3.417, 5.31], [6.584, 8.789, 8.23], [3.554, 1.194, 12.747], [2.231, 3.395, 11.858], [1.533, 9.385, 7.25], [3.312, 3.668, 7.543], [7.314, 9.8, 9.279], [5.584, 4.424, 15.433], [0.505, 9.265, 9.642], [5.182, 1.82, 7.985], [0.777, 0.281, 13.72], [8.459, 2.716, 13.231], [5.604, 5.703, 12.265], [1.046, 8.33, 8.428], [0.755, 10.264, 12.169], [8.363, 9.65, 23.155], [4.865, 0.586, 24.682], [3.517, 10.102, 18.98], [0.601, 2.84, 17.285], [10.138, 9.012, 18.727], [3.148, 8.814, 20.398], [9.063, 9.164, 16.392], [4.914, 9.568, 21.157], [10.288, 2.697, 20.626], [10.11, 5.518, 22.874], [1.358, 4.399, 23.159], [3.113, 0.262, 22.871], [3.111, 5.51, 22.864], [1.326, 9.532, 21.081], [10.113, 0.267, 22.863], [4.364, 5.911, 17.638], [3.288, 2.687, 19.738], [6.613, 6.986, 24.256], [1.361, 0.584, 24.684], [7.008, 6.537, 19.88], [5.217, 5.58, 19.347], [1.358, 3.026, 24.633], [6.388, 9.501, 18.85], [1.422, 1.869, 19.925], [4.858, 3.028, 24.637], [1.096, 5.522, 19.398], [3.11, 2.984, 22.677], [8.384, 9.15, 20.854], [8.363, 5.13, 19.221], [8.36, 5.838, 24.69], [2.137, 8.696, 16.962], [1.131, 4.28, 21.033], [0.373, 6.191, 17.66], [9.464, 2.726, 16.112], [10.111, 8.241, 22.677], [6.612, 8.239, 22.673], [6.424, 8.386, 20.518], [10.112, 6.988, 24.262], [4.862, 5.836, 24.678], [5.162, 1.65, 20.061], [10.113, 2.991, 22.676], [8.445, 3.983, 21.062], [3.113, 6.983, 24.252], [3.112, 8.235, 22.668], [10.114, 1.734, 24.257], [6.614, 0.267, 22.866], [6.613, 1.732, 24.261], [5.05, 0.584, 18.062], [10.032, 3.795, 18.899], [8.363, 0.584, 24.683], [1.362, 9.649, 23.155], [3.112, 1.733, 24.261], [10.306, 8.267, 20.547], [4.252, 4.308, 20.556], [8.362, 8.28, 24.629], [0.304, 8.018, 17.007], [4.861, 8.278, 24.626], [8.364, 3.026, 24.631], [4.862, 4.395, 23.158], [6.613, 5.514, 22.867], [8.362, 4.401, 23.161], [6.607, 3.949, 19.317], [5.8, 2.053, 14.362], [1.762, 7.291, 19.956], [1.364, 8.278, 24.628], [4.863, 9.649, 23.155], [8.567, 1.505, 20.049], [6.888, 2.501, 20.601], [1.364, 5.837, 24.685], [1.41, 1.112, 17.04], [6.607, 2.988, 22.68], [9.789, 6.358, 20.102], [7.256, 10.193, 14.703], [4.325, 7.895, 16.032], [6.882, 5.656, 15.976], [6.956, 1.13, 17.364], [10.075, 3.898, 14.343], [3.366, 4.381, 16.451], [2.896, 6.285, 15.257], [8.341, 10.278, 18.464], [6.248, 7.238, 15.93], [5.579, 4.157, 12.749], [9.088, 5.854, 12.459], [4.597, 7.311, 20.137], [2.204, 4.051, 18.427], [7.719, 5.305, 17.433], [5.284, 0.062, 13.431], [2.416, 10.346, 16.366], [4.236, 10.279, 16.341], [3.498, 3.35, 14.223], [4.034, 2.381, 17.878], [7.685, 1.711, 15.355]]}, "structure_after_r2SCAN": {"cell_angstrom": [10.5, 10.5, 30.0], "elements": "O O Si O Si Si Si O O O O Si O O O O O O O Si O Si O Si O Si Si O O Si O Si O O O O O Si O O Si O Si Si O O Si O O O O Si Si O O O Si O Si O O O O O O O O Si O Si Si O Hf O O Hf O Hf O O Hf O Hf O O O O O Hf Hf O O Hf O O O O Hf O O Hf O O O O O O O Hf Hf O O O O Hf O Hf O Hf Hf O O Hf Hf Hf O O Hf O O Hf O Hf O O O O Hf O Hf O O O O O Dy Al O Dy Dy O Dy O O O O O O Dy Al O O O Dy", "tags": "01110001101101101001010101101101101111000100010111111011000110001001110122111111122221211221121121211211112212212122222112221121222221112211212111111111111111111111", "positions_angstrom": [[1.367, 3.552, 9.341], [0.508, 5.344, 10.806], [6.887, 4.876, 9.838], [3.993, 6.283, 12.357], [2.68, 0.043, 7.546], [1.785, 3.06, 7.845], [7.221, 2.867, 6.23], [4.378, 8.553, 13.734], [8.844, 9.43, 11.28], [1.906, 1.447, 7.778], [6.281, 10.163, 11.687], [3.564, 7.836, 12.538], [5.672, 4.278, 8.933], [0.272, 7.482, 15.047], [6.449, 6.556, 13.182], [3.459, 10.0, 8.892], [1.09, 3.922, 15.811], [0.466, 3.497, 6.92], [2.461, 7.602, 8.872], [2.474, 2.426, 13.068], [6.526, 1.433, 5.829], [1.503, 6.822, 14.287], [8.234, 2.994, 7.582], [7.574, 10.31, 10.792], [9.153, 5.465, 6.852], [7.991, 6.57, 13.6], [4.99, 3.513, 14.1], [6.089, 9.77, 7.063], [8.129, 1.333, 10.838], [8.478, 9.434, 14.748], [8.081, 5.749, 9.17], [10.423, 9.23, 11.156], [0.745, 5.635, 13.369], [5.876, 3.805, 6.443], [1.696, 10.178, 14.699], [0.109, 7.713, 11.639], [6.049, 5.907, 10.753], [0.893, 3.774, 10.829], [10.291, 7.312, 8.165], [7.688, 7.738, 7.64], [4.943, 3.433, 7.754], [9.581, 0.058, 14.205], [8.811, 6.591, 7.973], [9.366, 3.856, 6.7], [3.839, 0.305, 6.398], [3.7, 8.508, 11.06], [5.399, 0.698, 6.795], [0.972, 1.952, 13.66], [10.068, 3.014, 11.341], [8.449, 8.076, 13.882], [2.07, 7.79, 13.125], [-0.054, 6.208, 12.011], [8.471, 2.704, 11.588], [5.242, 8.067, 8.853], [7.576, 3.802, 10.809], [8.14, 5.487, 14.811], [3.756, 8.474, 9.424], [8.5, 3.417, 5.31], [6.584, 8.789, 8.23], [3.4, 1.217, 12.698], [2.087, 3.448, 11.867], [1.533, 9.385, 7.25], [3.312, 3.668, 7.543], [7.314, 9.8, 9.279], [5.398, 4.45, 15.378], [0.505, 9.265, 9.642], [5.182, 1.82, 7.985], [0.632, 0.292, 13.697], [8.346, 2.742, 13.22], [5.477, 5.708, 12.222], [1.046, 8.33, 8.428], [0.694, 10.252, 12.157], [8.041, 9.668, 23.11], [4.543, 0.603, 24.638], [3.221, 10.203, 18.944], [0.387, 2.854, 17.278], [9.838, 9.002, 18.681], [2.836, 8.876, 20.33], [8.861, 9.225, 16.324], [4.598, 9.604, 21.111], [9.988, 2.738, 20.578], [9.789, 5.535, 22.829], [1.037, 4.416, 23.114], [2.791, 0.28, 22.826], [2.79, 5.527, 22.82], [1.013, 9.566, 21.033], [9.791, 0.285, 22.818], [4.116, 5.951, 17.592], [3.003, 2.718, 19.666], [6.291, 7.003, 24.211], [1.039, 0.602, 24.639], [6.702, 6.592, 19.786], [4.907, 5.628, 19.32], [1.036, 3.044, 24.589], [6.098, 9.558, 18.819], [1.103, 1.923, 19.812], [4.536, 3.045, 24.592], [0.804, 5.56, 19.354], [2.789, 3.001, 22.632], [8.077, 9.181, 20.804], [8.064, 5.155, 19.188], [8.038, 5.855, 24.645], [1.906, 8.699, 16.985], [0.819, 4.305, 20.993], [0.115, 6.227, 17.61], [9.276, 2.74, 16.085], [9.79, 8.258, 22.632], [6.29, 8.256, 22.628], [6.114, 8.423, 20.472], [9.791, 7.005, 24.217], [4.54, 5.854, 24.634], [4.879, 1.698, 20.006], [9.791, 3.009, 22.631], [8.141, 4.009, 21.022], [2.791, 7.0, 24.207], [2.79, 8.253, 22.624], [9.792, 1.752, 24.212], [6.292, 0.284, 22.821], [6.291, 1.75, 24.216], [4.804, 0.635, 18.01], [9.748, 3.831, 18.853], [8.041, 0.602, 24.638], [1.04, 9.667, 23.11], [2.791, 1.75, 24.217], [10.005, 8.282, 20.502], [3.936, 4.34, 20.513], [8.04, 8.297, 24.584], [0.068, 8.051, 16.954], [4.54, 8.295, 24.582], [8.042, 3.044, 24.586], [4.54, 4.412, 23.114], [6.291, 5.531, 22.822], [8.041, 4.419, 23.116], [6.297, 4.0, 19.303], [5.628, 2.068, 14.304], [1.463, 7.318, 19.936], [1.042, 8.295, 24.583], [4.542, 9.666, 23.11], [8.26, 1.539, 20.001], [6.591, 2.54, 20.562], [1.042, 5.854, 24.64], [1.186, 1.13, 17.0], [6.285, 3.005, 22.635], [9.494, 6.378, 20.054], [7.082, 10.238, 14.629], [4.141, 7.897, 15.998], [6.692, 5.666, 15.929], [6.709, 1.16, 17.313], [9.912, 3.922, 14.345], [3.163, 4.382, 16.41], [2.719, 6.298, 15.206], [8.072, 10.311, 18.452], [6.077, 7.254, 15.935], [5.415, 4.158, 12.692], [8.914, 5.879, 12.43], [4.287, 7.366, 20.084], [1.945, 4.093, 18.387], [7.493, 5.245, 17.378], [5.128, 0.063, 13.359], [2.196, 10.345, 16.381], [4.013, 10.282, 16.331], [3.332, 3.361, 14.199], [3.792, 2.444, 17.807], [7.491, 1.74, 15.333]]}, "notes_on_the_results": {"known_limit": "Where our DFT code holds a lanthanide's 4f shell in the core, it uses pslibrary's PAW files with an added f projector. That projector was set by agreement with VASP, so a repeat in VASP isn't wholly independent. "}, "run_times": ["melt and quench of 2 cells with the learned potential PET-MAD, 64 runs (164 atoms): 2,226 to 5,604 s each on 4 vCPUs (AMD EPYC, Intel Xeon).", "r²SCAN relaxation in our DFT code, 128 runs (164 atoms): 126 to 999 s each on 16 vCPUs (AMD EPYC, Intel Xeon).", "HSE06 single point in our DFT code, 4 runs (164 atoms): 630 to 1,630 s each on 16 vCPUs (AMD EPYC, Intel Xeon)."]}